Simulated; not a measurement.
{"formula": "Pu3O8", "space_group": "Cmc2_1", "property": "magnetic ground state among collinear orders", "method": {"name": "r²SCAN+U (U = 1 eV on Pu)", "program": "dft", "known_error": "Our tests don't give its error for the magnetic order of a compound of Np or Pu, and it can choose the wrong order, or give one to a crystal that really has none."}, "notes": ["The moments are spins alone, and a site's is that within a sphere whose radius is about 0.4 of its atom's shortest bond.", "A label such as Pu1 counts that element's sites, in the structure's order.", "The values with spin–orbit coupling rest on a further run, with no atom moved and the spins started along c. All the others leave it out. A small change in an actinide's spin doesn't show that the coupling matters little.", "The moments on plutonium are the spins alone, without the orbital moment, which opposes the spin and is usually as large or larger. The real moments on plutonium, and their order, may be quite different, or they may vanish."], "caution": "Some of these results are doubtful; see the notes after them.", "structure": {"cell": {"a": 7.303, "b": 11.185, "c": 8.254}, "sites": [["Pu", "4a", 0, 0.0112, 0], ["Pu", "4a", 0, 0.3318, 0.011], ["Pu", "4a", 0, 0.3525, 0.5092], ["O", "4a", 0, 0.0239, 0.749], ["O", "4a", 0, 0.1589, 0.4668], ["O", "4a", 0, 0.3389, 0.7335], ["O", "4a", 0, 0.3618, 0.2854], ["O", "8b", 0.1728, 0.1949, 0.0167], ["O", "8b", 0.1761, 0.4659, 0.009]], "relaxed_in": "r²SCAN+U (U = 1 eV on Pu)", "starting_structure": "a guess, made by putting other elements into another crystal's structure, and relaxing or resizing it with learned potentials"}, "values": {"magnetic_order": "antiferromagnetic", "kind_of_order_is_decided_in_this_method": true, "net_moment_μB_per_formula_unit": 0.0, "site_moments_μB": {"Pu1": [2.76, -2.76], "Pu2": [2.09, -2.09], "Pu3": [2.53, -2.53], "O1": [0.21, -0.21], "O2": [0.18, -0.18], "O3": [0.15, -0.15], "O4": [0.15, -0.15], "O5": [0.14, -0.14], "O6": [0.12, -0.12]}, "with_spin_orbit": {"sizes_of_spin_moments_μB": {"Pu": {"from": 1.86, "to": 2.57}, "O": 0.12}}, "without_it_on_the_same_k_points": {"sizes_of_spin_moments_μB": {"Pu": {"from": 2.09, "to": 2.76}, "O": 0.15}}, "list_of_orders": [{"order": "the ground state's order (spins opposed in none of the Pu2–Pu3 pairs at 3.53 Å, none of the Pu1–Pu2 pairs at 3.59 Å, all of the Pu1–Pu3 pairs at 3.96 Å, none of the Pu2–Pu3 pairs at 4.12 Å, none at 4.15 Å, all of the Pu1–Pu2 pairs at 4.17 Å and all of the Pu2–Pu3 pairs at 4.19 Å)", "energy_meV_per_magnetic_atom": -3.3}, {"order": "parallel spins", "energy_meV_per_magnetic_atom": 0}, {"order": "spins opposed in none of the Pu2–Pu3 pairs at 3.53 Å, none of the Pu1–Pu2 pairs at 3.59 Å, all of the Pu1–Pu3 pairs at 3.96 Å, all of the Pu2–Pu3 pairs at 4.12 Å, all at 4.15 Å, all of the Pu1–Pu2 pairs at 4.17 Å and all of the Pu2–Pu3 pairs at 4.19 Å", "energy_meV_per_magnetic_atom": 3.1}]}, "ground_state": {"method": "r²SCAN+U", "program": "dft", "energy_above_hull_meV_per_atom": 186}, "notes_on_the_results": {"notes": ["By their coarse meshes of k-points, the list's energies can be several meV off.", "The crystal's relaxation began in space group Cmcm with 22 atoms in the primitive cell, and didn't keep that symmetry.", "Spins are parallel out to 3.59 Å, and opposed in all of the Pu1–Pu3 pairs at 3.96 Å and in none at 4.07 Å. The spins form alternating (100) layers, 3.7 Å apart. The pairs that O bridges at over 140° are Pu–O–Pu at 4.07 to 4.15 Å (163 to 177°), all parallel; and Pu–O–Pu at 4.17 Å (143°) and 4.19 Å (142°), all opposed.", "This is the lowest state found from 37 collinear starts. The list's distances and energies, per Pu, are from rougher runs with fewer k-points, on the structure relaxed from parallel spins. With the full k-points, and relaxed only where that promised a gain, this state lies 3.3 meV per Pu below parallel spins. Relaxing this order promised next to no gain, so its structure is the one to which the parallel start relaxed. The list leaves out further states, from +5.2 up.", "The electrons with a U may settle in several states, and this is the lowest that a search found in this cell. The orbitals with a U have less symmetry than the starting structure, and the atoms were free to follow. An order of f orbitals can distort a crystal far more here than it really does.", "The ground state's band edges weren't searched for again with spin–orbit coupling, so its gap with that may be too wide."]}}